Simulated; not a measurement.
{"formula": "WCrRh6", "space_group": "P-6m2", "property": "magnetocrystalline anisotropy and orbital moments", "method": {"name": "r²SCAN with spin–orbit coupling, in the projected form, by second variation, summed by tetrahedra", "program": "dft", "known_error": "On 20 ferromagnetic metals in our tests, given their measured structures and orders, it had the measured easy direction for 16 and the anisotropy constant within a factor of two for 10, but another order can reverse its sign. r²SCAN has no unique form for spins that can tilt. On 60 random magnets with small cells, in the DFT code but with smearing, older PAW data and coarser k-meshes, the spin–orbit part in its multicollinear form, which we trust less, differed from the projected form's by a median of 21%, and had the other sign for 6. In the projected form, second variation came within 10% of self-consistent runs for 56 of the 58 of those that had both."}, "notes": ["In the calculated order, spins are opposed in all of the Cr–Cr pairs at 4.32 Å and in none at 5.44 Å. The real crystal's pattern can be another.", "With so heavy an element, second variation can be a third off a self-consistent result.", "The anisotropy is for 0 K, and includes the dipolar energy. We haven't tested the orbital moments against measurements.", "The remaining notes are on the crystal's structure and ground state.", "r²SCAN puts the magnetic metals Cr, Fe and Co too low in energy beside many of their compounds, so one that has been made can seem unstable, most of all where that element is among its competing phases.", "r²SCAN can give a metal moments that are too large, or that the real one lacks, and can choose the wrong order."], "values": {"anisotropy_constant_MJ_per_m3": 0.31, "anisotropy_energy_meV_per_magnetic_atom": 0.22, "easy_axis": "c", "direction_is_clear_of_the_k_point_error": true, "orbital_moments_μB": {"spins along c": {"Cr": 0.021}, "spins along a": {"Cr": 0.006}}}, "structure": {"cell": {"a": 5.438, "c": 4.315}, "sites": [["W", "1a", 0, 0, 0], ["Cr", "1d", "1/3", "2/3", 0.5], ["Rh", "3j", 0.4982, 0.5018, 0], ["Rh", "3k", 0.8327, 0.1673, 0.5]], "relaxed_in": "r²SCAN", "starting_structure": "a calculated one from the Open Quantum Materials Database"}, "ground_state": {"method": "r²SCAN", "program": "dft", "energy_above_hull_meV_per_atom": 9, "magnetic_order": "antiferromagnetic"}, "notes_on_the_results": {"notes": ["Spin–orbit coupling is added to the collinear state by second variation. In r²SCAN the spin moments within atomic spheres are Cr ±2.68 μB.", "The easy axis is c. Spins at right angles to it, along a, cost 0.217 meV per magnetic atom more, so K = 0.315 MJ/m³, to within about 0.051 from the k-points and how they are summed.", "In meV per magnetic atom, the energy along a less that along c is made of +0.239 from spin–orbit coupling in second variation with smearing, +0.002 from removing the smearing and −0.024 from the dipolar fields between the atoms (without a sample's shape). Half the change in each element's spin–orbit energy is W −0.003, Cr −0.211, Rh +0.477. That splits what two elements cause together equally between them, and would add up to the first part if second order were exact.", "Orbital moments are means over a site's atoms, projected on orthogonalised (Löwdin) atomic orbitals, in second variation, and positive where parallel to the atom's spin.", "The dipolar part is summed over the spin density of the run without spin–orbit coupling. It leaves out each atom's field on itself, taking an atom to be all the points that lie nearest to it. With touching spheres as the atoms, it would be −0.025 meV per magnetic atom, in place of −0.024.", "In its projected form, r²SCAN sees the spin density only along the direction that is being tested, so a tilt of the spins away from that direction has no exchange field.", "The finest k-mesh has 1,960 points. The directions' energies are summed on it by tetrahedra, which have no smearing but converge more slowly with the k-mesh. The density, the spin and orbital moments and the elements' shares have a Gaussian smearing of 0.1 eV. The PAW data and the cutoff, of 528 eV, are the defaults of the DFT code."]}, "run_times": {"this_property": ["r²SCAN single point (16 atoms, 245 k-points, spin-polarised): 46 s on 4 vCPUs (Intel Xeon).", "NumPy and SciPy, dipolar sum over the spin density: 9 s on 4 vCPUs (Intel Xeon).", "r²SCAN single point with force-theorem magnetic anisotropy, continued from the converged state (16 atoms, 245 k-points, 1,960-point k-mesh for the non-self-consistent bands, spin-polarised): 8.2 min on 4 vCPUs (Intel Xeon).", "Together these used 36 vCPU-minutes."]}}